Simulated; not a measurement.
{"formula": "Cs2KGdI6", "space_group": "Fm-3m", "property": "refractive index and optical absorption", "method": {"name": "r²SCAN+rVV10 by independent particles, moved to HSE06's gap, without excitons, local fields, phonons or spin–orbit coupling", "program": "dft", "known_error": "We have no test on magnets, and in our tests on 54 other crystals with direct gaps over 1.2 eV, it missed the refractive index measured below the gap by 3% on average."}, "notes": ["In a magnet one shift for all transitions is crude, and those within an ion's own shell, which colour many such crystals, are missing. If p, d or f levels of I form a band edge, spin–orbit coupling mixes them, which can brighten a weak or forbidden transition, though not one that parity forbids. r²SCAN+rVV10 misplaces the f levels of Gd, so the transitions from or to them are unreliable.", "Spin–orbit coupling, which is left out, narrows the band gap by an estimated 0.34 eV, and may move the onsets by as much.", "The onsets rest on HSE06's gap, which is too narrow in such halides, and leave out excitons, which lower a real edge and so take back part of that error. In our tests on five, that gap lay from 1.5 eV under the measured edge of absorption to 0.3 above it.", "The remaining notes are on the crystal's structure and ground state.", "The gap of a halide in r²SCAN+rVV10 is typically 25 to 35% too narrow, by our tests.", "With spin–orbit coupling a gap in r²SCAN+rVV10 is usually too narrow, so it needn't be nearer the real one than the gap without.", "r²SCAN+rVV10 can choose the wrong magnetic order, or give one to a crystal that really has none."], "caution": "The crystal's structure or ground state is in some doubt; see the notes after the results.", "structure": {"cell": {"a": 12.562}, "sites": [["Cs", "8c", 0.25, 0.25, 0.25], ["K", "4a", 0, 0, 0], ["Gd", "4b", 0.5, 0.5, 0.5], ["I", "24e", 0.2599, 0, 0]], "relaxed_in": "r²SCAN+rVV10", "starting_structure": "a guess, made by putting other elements into another crystal's structure, and relaxing or resizing it with learned potentials"}, "values": {"refractive_index_at_long_wavelengths": 1.78, "electronic_permittivity": 3.16, "refractive_index_at_589_nm": 1.82, "abbe_number": 26, "onset_of_direct_absorption_at_1_per_μm_eV": 4.18, "onset_above_band_gap_eV": 0.07, "onset_of_direct_absorption_at_10_per_μm_eV": 5.15, "direct_absorption_at_589_nm_per_μm": 0, "efficiency_of_an_ideal_solar_cell_0.5_μm_thick_by_direct_absorption_percent": 0.0}, "ground_state": {"method": "r²SCAN+rVV10", "program": "dft", "energy_above_hull_meV_per_atom": 49, "magnetic_order": "ferromagnetic", "kind_of_order_is_decided_in_this_method": false}, "notes_on_the_results": {"notes": ["Every transition is moved up by 1.30 eV, which makes the least direct gap 4.11 eV, as in HSE06. That is also its band gap.", "The transition across r²SCAN+rVV10's least direct gap, at Γ, is forbidden or nearly so: its Kane energy 2|p|²/m is under 0.01 eV. The first transition at that point whose mean Kane energy is 1 eV or more lies 0.90 eV higher.", "Up to 11 eV, the mean ε₂, smoothed by 0.1 eV, has 7 peaks, of which the lowest in energy and the most prominent are 0.31 at 4.4 eV, 3.0 at 6.1 eV, 5.7 at 8.5 eV and 4.1 at 9.6 eV.", "The remaining notes are on the crystal's structure and ground state.", "The magnetic order is undecided, since the lowest states are too close to rank with confidence. The spins lie 8.9 Å or more apart and hardly couple, so they would be paramagnetic at all but the lowest temperatures."]}, "run_times": {"this_property": ["HSE06 single point with band energies (10 atoms, 16 k-points, bands at 2 k-points, spin-polarised): 36 s on 16 vCPUs (Intel Xeon).", "r²SCAN+rVV10 single point with independent-particle optics (10 atoms, 128 k-points, 170 bands, k·p interpolation between the k-points, spin-polarised): 86 s on 4 vCPUs (Intel Xeon).", "r²SCAN+rVV10 single point with independent-particle optics (10 atoms, 128 k-points, 1 k-point for the optics, 42 empty bands, spin-polarised): 1.7 min on 4 vCPUs (Intel Xeon).", "Together these used 22 vCPU-minutes."]}}